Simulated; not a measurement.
{"formula": "Zr2CoIr", "space_group": "Amm2", "property": "Bader charges", "method": {"name": "r²SCAN, with Bader's analysis of the density", "program": "our DFT code", "known_error": "In our tests on over 100 crystals, our DFT code's and VASP's mean charges of an element differed by 0.01 e in the median, and by about 0.3 e at most, in perchlorates, where our DFT code's match a calculation with all the electrons."}, "notes": ["A Bader charge is not an oxidation state: in a salt it's usually smaller, and in an alloy it also counts how the atoms share the space.", "Our own script averages the atoms' charges, and gives any maximum of the density on a bond between two like atoms of a non-metal or metalloid to those atoms.", "Electrons between the atoms, as in an electride, count as an atom's unless the density has a maximum there.", "The values leave out spin–orbit coupling.", "The remaining notes are on the crystal's structure and ground state.", "r²SCAN puts the magnetic metals Cr, Fe and Co too low in energy beside many of their compounds, so one that has been made can seem unstable, most of all where that element is among its competing phases.", "r²SCAN can give a metal moments that are too large, or that the real one lacks, and can choose the wrong order."], "values": {"mean_charges_e": {"Zr": 1.54, "Co": -1.13, "Ir": -1.96}, "mean_basin_volumes_Å3": {"Zr": 14.0, "Co": 18.2, "Ir": 24.1}}, "structure": {"cell": {"a": 4.306, "b": 3.328, "c": 9.807}, "sites": [["Zr", "2a", 0, 0, 0], ["Zr", "2b", 0.5, 0, 0.2831], ["Co", "2a", 0, 0, 0.7313], ["Ir", "2b", 0.5, 0, 0.5586]], "relaxed_in": "r²SCAN", "starting_structure": "a calculated one from the Alexandria database"}, "ground_state": {"method": "r²SCAN", "program": "our DFT code", "energy_above_hull_meV_per_atom": 84, "magnetic_order": "antiferromagnetic"}, "notes_on_the_results": {"notes": ["The remaining notes are on the crystal's structure and ground state.", "The crystal lies 84 meV per atom above another structure of this formula, one built by analogy in space group Fm-3m."]}, "run_times": {"this_property": ["Our DFT code, r²SCAN single point with Bader charges (8 atoms, 648 k-points, spin-polarised): 44 s on 16 vCPUs (AMD EPYC)."]}}